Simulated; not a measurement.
{"formula": "HoSeF", "space_group": "Pnma", "property": "Bader charges", "method": {"name": "r²SCAN, with Bader's analysis of the density", "program": "our DFT code", "known_error": "In our tests on ten compounds of lanthanides with 4f in the core, our DFT code's charge on the lanthanide was 0.03 to 0.08 e higher than VASP's, and no other element's differed by more."}, "notes": ["A Bader charge is not an oxidation state: in a salt it's usually smaller, and in an alloy it also counts how the atoms share the space.", "Our own script averages the atoms' charges, and gives any maximum of the density on a bond between two like atoms of a non-metal or metalloid to those atoms.", "The remaining notes are on the crystal's structure and ground state.", "Ho is calculated as trivalent, with its 4f electrons held in the core, so their moment and levels are left out. Its PAW file is pslibrary's, regenerated with an added f projector that was set by agreement with VASP.", "The gap in r²SCAN is usually too narrow, but the 4f levels that are left out, above all Pr's and Tb's, can really lie inside a wide gap, and make the real one narrower still."], "caution": "The crystal's structure or ground state is in some doubt; see the notes after the results.", "values": {"mean_charges_e": {"Ho": 2.11, "Se": -1.29, "F": -0.82}, "mean_basin_volumes_Å3": {"Ho": 14.6, "Se": 35.4, "F": 13.0}}, "structure": {"cell": {"a": 9.878, "b": 4.067, "c": 6.273}, "sites": [["Ho", "4c", 0.0781, 0.25, 0.2326], ["Se", "4c", 0.3339, 0.25, 0.0343], ["F", "4c", 0.4673, 0.25, 0.5913]], "relaxed_in": "r²SCAN", "starting_structure": "a calculated one from the Materials Project"}, "ground_state": {"method": "r²SCAN", "program": "our DFT code", "energy_above_hull_meV_per_atom": 0, "magnetic_order_without_4f_moments": "none"}, "notes_on_the_results": {"notes": ["The remaining notes are on the crystal's structure and ground state.", "Learned potentials relaxed some other structures of this formula and put them higher, and DFT didn't calculate them, so one may still be lower."]}, "run_times": {"this_property": ["Our DFT code, r²SCAN single point with Bader charges (12 atoms, 168 k-points): 22 s on 4 vCPUs (AMD EPYC)."]}}